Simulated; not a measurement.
{"formula": "Th4SiPTe2", "space_group": "P2/m", "property": "relaxed structure and formation energy", "method": {"name": "r²SCAN+rVV10", "program": "our DFT code"}, "notes": ["A learned potential took the relaxation's first steps, and DFT finished it. No distortion of lower symmetry was looked for, except any that an order of spins or orbitals brings, so the crystal may be unstable against one.", "The values with spin–orbit coupling rest on a further run, with no atom moved. All the others leave it out. In our tests on ThN and ThTe, the coupling raised the formation energy by 0.01 eV per atom in our DFT code, but by 0.06 and 0.03 in VASP.", "The hull is built from a list of measured and predicted phases of these elements, in the same method. Most of those were relaxed by a learned potential and then loosely by DFT, which in a few left the potential's cell as it was.", "In our tests the cohesive energies of Th to Cm missed by up to 1 eV per atom.", "The states at the Fermi level are averaged over about 0.1 eV.", "A label such as Th1 counts that element's sites, in the structure's order.", "Our list of phases has no other structure of this formula, so none was compared.", "Thorium has no stable isotope, so this crystal is radioactive."], "structure": {"cell": {"a": 7.361, "b": 4.269, "c": 7.758, "beta": 108.63}, "sites": [["Th", "2m", 0.2677, 0, 0.7929], ["Th", "2n", 0.2401, 0.5, 0.209], ["Si", "1a", 0, 0, 0], ["P", "1e", 0.5, 0.5, 0], ["Te", "1f", 0, 0.5, 0.5], ["Te", "1g", 0.5, 0, 0.5]], "relaxed_in": "r²SCAN+rVV10", "before_relaxation": {"source": "a calculated one from the Alexandria database", "space_group": "P2/m", "cell": {"a": 7.363, "b": 4.264, "c": 7.801, "beta": 108.48}, "sites": [["Th", "2m", 0.2677, 0, 0.792], ["Th", "2n", 0.2412, 0.5, 0.2096], ["Si", "1a", 0, 0, 0], ["P", "1e", 0.5, 0.5, 0], ["Te", "1f", 0, 0.5, 0.5], ["Te", "1g", 0.5, 0, 0.5]]}}, "values": {"formation_energy_eV_per_atom": -1.334, "energy_above_hull_meV_per_atom": 2, "cohesive_energy_eV_per_atom": 6.18, "band_gap_eV": 0.0, "states_at_fermi_level_per_eV_per_atom": 0.66, "unenhanced_sommerfeld_coefficient_mJ_per_K2_per_mol_of_atoms": 1.56, "density_g_per_cm3": 8.93, "volume_Å3_per_atom": 28.88, "magnetic_order": "none", "formation_energy_with_spin_orbit_eV_per_atom": -1.33, "band_gap_with_spin_orbit_eV": 0.0, "states_at_fermi_level_with_spin_orbit_per_eV_per_atom": 0.64, "dimensions_of_bonding": 3, "is_polar": false, "nearest_neighbours_Å": {"Th–P": 2.88, "Th–Si": 2.91, "Th–Te": 3.25}, "neighbours": {"Th1": "2 P at 2.88 Å, 1 Si at 2.91 Å, 3 Te (1 at 3.25 and 2 at 3.28 Å) and 3 Th (1 at 3.87 and 2 at 3.93 Å)", "Th2": "1 P at 2.88 Å, 2 Si at 2.91 Å, 3 Te (2 at 3.25 and 1 at 3.28 Å) and 3 Th (2 at 3.93 and 1 at 3.96 Å)", "Si": "6 Th at 2.91 Å [octahedron, angles 85 to 95°]", "P": "6 Th at 2.88 Å", "Te1": "6 Th at 3.28 Å", "Te2": "6 Th at 3.25 Å"}, "lowest_mixture_of_other_formulas": [{"formula": "Th2PTe", "space_group": "P6_3/mmc", "share_of_atoms": 0.5, "formation_energy_eV_per_atom": -1.556, "structure_is_by_analogy": true}, {"formula": "Th2SiTe", "space_group": "R-3m", "share_of_atoms": 0.5, "formation_energy_eV_per_atom": -1.117, "structure_is_from": "Alexandria"}], "energy_above_that_mixture_meV_per_atom": 2}, "notes_on_the_results": {"notes": ["Through its 2 P and 3 Te, Th1 shares edges with 8 Th, and corners with 9 Th (Th–P/Te–Th 82 to 180°). Through its 1 P and 3 Te, Th2 shares edges with 5 Th, and corners with 10 Th (Th–P/Te–Th 82 to 180°). That count leaves out Si.", "The formation energy is relative to fcc Th, diamond Si, black P (measured enthalpies usually start from red P or else from white P, which lies higher) and trigonal Te.", "No lower state came from starting with parallel or opposed spins."], "on_the_method": {"known_error": "On compounds with a large volume per atom in our tests, it missed measured formation enthalpies by 0.06 eV per atom and volumes by 1.7% on average. Its competing phases and elements may have used any of our builds. Put on one zero, their energies agreed within 0.13 meV per atom in nine of ten, but about one magnetic run in fifty ended in another state."}}, "run_times": {"relaxation_and_ground_state": ["The learned potential PET-MAD, first guess at the structure, which DFT may not use (8 atoms): 9 s on 4 vCPUs (Intel Xeon).", "Our DFT code, r²SCAN+rVV10 single point, 3 runs (8 atoms): from 7 s (128 k-points, light settings) to 12 s (48 k-points, spin-polarised) on 4 vCPUs (AMD EPYC), summing to 27 s.", "Our DFT code, r²SCAN+rVV10 single point, 9 runs: from 9 s (8 atoms, 140 k-points, spin-polarised, light settings) to 26 s (16 atoms, 4×4×4 k-mesh, spin-polarised, light settings) on 16 vCPUs (Intel Xeon), summing to 2.2 min.", "Our DFT code, r²SCAN+rVV10 relaxation, 2 runs (8 atoms): 13 s (168 k-points, 5 steps) and 21 s (384 k-points, 4 steps) on 16 vCPUs (Intel Xeon).", "Our DFT code, r²SCAN+rVV10 single point with band energies (8 atoms, 200 k-points, bands at 281 k-points): 18 s on 16 vCPUs (Intel Xeon).", "Our DFT code, r²SCAN+rVV10 single point with density of states (8 atoms, 80 k-points, 640-point k-mesh for the density of states): 12 s on 16 vCPUs (Intel Xeon).", "Our DFT code, r²SCAN+rVV10+SOC single point with density of states (8 atoms, 80 k-points, 640-point k-mesh for the density of states): 49 s on 16 vCPUs (Intel Xeon).", "Together these used 68 vCPU-minutes."]}}